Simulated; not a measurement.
{"formula": "Sc2CoPdC", "space_group": "P4/mmm", "property": "electric field gradients and quadrupole couplings", "method": {"name": "r²SCAN", "program": "our DFT code", "known_error": "In our tests on 74 crystals, none a known magnet or with a U, 83 quadrupole couplings lay typically 10% from the measured ones, but small ones can be far off, and in four salts with nearly degenerate d orbitals Fe's Mössbauer splittings were mostly 1.6 to 3 times too large."}, "notes": ["The gradients are for atoms at rest. Vzz is the tensor's principal value of largest size. A coupling is the size of eQVzz/h, for the isotope's tabulated quadrupole moment Q (Stone, IAEA, INDC(NDS)-0833, 2021).", "The gradient at Pd is what is left of large parts that cancel. In our repeats of gradients over 0.3 × 10²¹ V/m² that passed our other checks, our DFT code's and VASP's sizes differed by over a quarter at 3 of 36 sites of Pd and 12 of 55 of Pt.", "The gradients are those of the magnetic state, whose order, uneven filling of the orbitals or slight distortion can give a site a gradient or an asymmetry that the structure's symmetry forbids. Where it makes a site's atoms differ, the largest is given. An NQR line leaves out the hyperfine field of that order, which would split it.", "The remaining notes are on the crystal's structure and ground state.", "r²SCAN puts the magnetic metals Cr, Fe and Co too low in energy beside many of their compounds, so one that has been made can seem unstable, most of all where that element is among its competing phases.", "r²SCAN can give a metal moments that are too large, or that the real one lacks, and can choose the wrong order."], "caution": "Some of these results are doubtful; see the notes after them.", "values": {"sites": {"Sc": {"Vzz_1e21_V_per_m2": -7.12, "asymmetry": 0.21, "Vzz_axis": "at right angles to c (towards a neighbouring C)", "isotope": "45Sc", "quadrupole_coupling_size_MHz": 37.9, "highest_NQR_line_MHz": 8.08}, "Co": {"Vzz_1e21_V_per_m2": -8.8, "asymmetry": 0.0, "isotope": "59Co", "quadrupole_coupling_size_MHz": 89.4, "highest_NQR_line_MHz": 19.2}, "Pd": {"Vzz_1e21_V_per_m2": 4.25, "asymmetry": 0.0, "isotope": "105Pd", "quadrupole_coupling_size_MHz": 67.8, "highest_NQR_line_MHz": 20.3}, "C": {"Vzz_1e21_V_per_m2": -2.26, "asymmetry": 0.0}}}, "structure": {"cell": {"a": 4.576, "c": 3.565}, "sites": [["Sc", "2e", 0, 0.5, 0.5], ["Co", "1a", 0, 0, 0], ["Pd", "1c", 0.5, 0.5, 0], ["C", "1b", 0, 0, 0.5]], "relaxed_in": "r²SCAN", "starting_structure": "a calculated one from the Alexandria database"}, "ground_state": {"method": "r²SCAN", "program": "our DFT code", "energy_above_hull_meV_per_atom": 26, "magnetic_order": "antiferromagnetic"}, "notes_on_the_results": {"notes": ["At Co, Pd and C, a coarser mesh of k-points may change the gradient by up to a quarter, or by 0.04 × 10²¹ V/m² where it is small."]}, "run_times": {"this_property": ["Our DFT code, r²SCAN single point with electric field gradients, 2 runs (10 atoms, spin-polarised): 31 s (1,176 k-points) and 49 s (2,592 k-points) on 16 vCPUs (AMD EPYC)."]}}